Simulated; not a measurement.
{"formula": "MoFe2B4", "space_group": "Immm", "property": "phonon-limited electrical resistivity", "method": {"name": "An attempt at harmonic phonons and their coupling to each spin's electrons by linear response in PBEsol, without spin–orbit coupling, and then at the Boltzmann equation with the spins held as they came out, whose result our own script scales to the converged plasma energies", "program": "dft"}, "notes": ["Magnons and disorder of the spins are left out. They add to the resistivity and mix the two spins' currents, the more so the nearer the ordering temperature is, which isn't calculated here.", "These numbers are for spins that are held in order, which can itself make directions differ. If the real crystal orders only below 300 K, or not at all, then at 300 K its current isn't polarised, and any disordered moments may scatter more than the phonons do.", "It's in PBEsol since we don't run r²SCAN's linear response on magnets.", "The remaining notes are on the crystal's structure and ground state.", "r²SCAN puts the magnetic metals Cr, Fe and Co too low in energy beside many of their compounds, so one that has been made can seem unstable, most of all where that element is among its competing phases.", "r²SCAN can give a metal moments that are too large, or that the real one lacks, and can choose the wrong order."], "caution": "Some of these results are doubtful; see the notes after them.", "values": {"resistivity_300K_microohm_cm": null}, "structure": {"cell": {"a": 2.968, "b": 3.103, "c": 12.72}, "sites": [["Mo", "2a", 0, 0, 0], ["Fe", "4j", 0.5, 0, 0.1842], ["B", "4i", 0, 0, 0.4273], ["B", "4j", 0.5, 0, 0.3504]], "relaxed_in": "r²SCAN", "starting_structure": "a calculated one from the Materials Project"}, "ground_state": {"method": "r²SCAN", "program": "dft", "energy_above_hull_meV_per_atom": 30, "magnetic_order": "antiferromagnetic"}, "notes_on_the_results": {"notes": ["No value is given. PBEsol loses or turns 55% of its moments, so the response would be of another state than the ground state's. Either state may be the real one.", "The run's numbers follow all the same. They may be far off.", "The DFT code relaxed the crystal again in PBEsol, starting from the ground state's magnetic order, where its volume is 3.2% smaller. The moments within its atoms' spheres are 55% below the ground state's. Linear response gave its harmonic phonons and their coupling to each spin's electrons, on a mesh that stands for a supercell 12 Å wide.", "With the spins held as they came out, the Boltzmann equation gives a perfect crystal 30.4 μΩ cm from phonons at 300 K, as the inverse of its mean conductivity. It is 29.0 along a, 22.4 along b and 51.8 along c. The mean free path, weighted by the current, is 5.17 nm.", "Carriers, in PBEsol: those of each spin have a plasma energy of 2.65 eV and 0.23 states per eV per atom, with λ = 0.47 and λ_tr = 0.51. λ_tr counts each collision by how much it turns the current.", "The two spins conduct alike along every direction, so the current isn't polarised.", "By Drude's formula, the resistivity is scaled from the plasma energies on the Fermi surface's mesh to the converged ones. On half as many points along each axis of that mesh, it differs by up to 2%. For any spin that carries much of the current, the full mesh's density of states is within 3% of the converged one. The phonons' own mesh wasn't refined. The phonons were calculated directly at none of the wavevectors that would double the magnetic cell, so an instability there could be missed.", "The remaining notes are on the crystal's structure and ground state.", "In its magnetic order, a distortion strains the crystal by up to 0.2%, which is averaged out in the structure that is given."], "on_the_method": {"known_error": "It leaves out magnons and disorder of the spins, and in our tests it gave 0.24 to 0.79 times the measured resistivities of seven magnets that are ordered at 300 K, and Fe's current a polarisation of 21%, against 77% measured in a film (arXiv:2412.20531). Those runs had passed the checks that this one failed."}}, "run_times": {"this_property": ["PBEsol single point (14 atoms, 96 k-points, spin-polarised): 20 s on 4 vCPUs (Intel Xeon).", "PBEsol single point (14 atoms, 864 k-points, spin-polarised): 14 s on 16 vCPUs (Intel Xeon).", "PBEsol relaxation (14 atoms, 405 k-points, spin-polarised, 7 steps): 12 s on 16 vCPUs (AMD EPYC).", "PBEsol DFPT electron–phonon coupling with its ground state and Boltzmann resistivity (14 atoms, 405 k-points, 15-point q-mesh, 7,680-point fine k- and q-mesh, spin-polarised): 3.6 h on 60 vCPUs (Intel Xeon).", "Together these used 216 vCPU-hours."]}}